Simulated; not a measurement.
{"formula": "Ni4B2S6O25", "space_group": "P-3", "property": "effective masses", "method": {"name": "r²SCAN+U without spin–orbit coupling or phonons, as the bare bands' conductivity masses, averaged over each edge's carriers at 300 K", "program": "The DFT code and BoltzTraP2 26.3.1"}, "notes": ["A carrier's mass is the harmonic mean over directions.", "The distance to the next band is the least at one k-point, among the states within 0.1 eV of the edge.", "A density-of-states mass is that of one band with both spins which would hold as many carriers.", "The moments are held in their order, which a real crystal may have lost at 300 K. Another order, even of nearly the same energy, can halve or double a heavy mass.", "Values are capped at 50 mₑ. A heavier mass is only rough, and the interpolation's noise can make it far too light.", "These masses can depend strongly on the U, and with the same U two codes differed by a quarter in one of our tests. Real carriers in such a crystal may hop as small polarons, which are left out.", "Coordinates of k are in the reciprocal axes of the conventional cell.", "The remaining notes are on the crystal's structure and ground state.", "In our tests on oxides of divalent Mn or Ni, the gap in r²SCAN with a U was mostly too narrow, by up to 1.8 eV.", "r²SCAN+U can choose the wrong magnetic order, or give one to a crystal that really has none."], "caution": "Some of these results are doubtful; see the notes after them.", "values": {"electron_mass_mₑ": "over 50", "electron_masses_by_direction_mₑ": {"in the ab plane": "over 50", "along c": "over 50"}, "electron_density_of_states_mass_mₑ": 24, "effective_density_of_conduction_states_at_300_K_per_cm3": 3e+21, "conduction_bottom_at": "near k = (0.67, −0.33, 0.31)", "distance_to_the_next_conduction_band_of_its_spin_eV": 0.0, "distance_to_the_conduction_bottom_of_the_other_spin_eV": 2.07, "hole_mass_mₑ": 12, "hole_masses_by_direction_mₑ": {"in the ab plane": 10, "along c": 19}, "hole_density_of_states_mass_mₑ": 9.8, "effective_density_of_valence_states_at_300_K_per_cm3": 7.7e+20, "valence_top_at": "Γ", "distance_to_the_next_valence_band_of_its_spin_eV": 0.0, "distance_to_the_valence_top_of_the_other_spin_eV": 0.17}, "structure": {"cell": {"a": 7.945, "c": 7.464}, "sites": [["Ni", "2d", "1/3", "2/3", 0.0503], ["Ni", "2d", "1/3", "2/3", 0.4425], ["B", "2c", 0, 0, 0.1803], ["S", "6g", 0.0432, 0.3545, 0.7477], ["O", "1a", 0, 0, 0], ["O", "6g", 0.0593, 0.8648, 0.262], ["O", "6g", 0.117, 0.599, 0.2471], ["O", "6g", 0.1555, 0.429, 0.5844], ["O", "6g", 0.1593, 0.421, 0.9107]], "relaxed_in": "r²SCAN+U (U = 2.4 eV on Ni)", "starting_structure": "a calculated one from the Open Quantum Materials Database"}, "ground_state": {"method": "r²SCAN+U", "program": "dft", "energy_above_hull_meV_per_atom": 0, "magnetic_order": "ferromagnetic", "kind_of_order_is_decided_in_this_method": false}, "notes_on_the_results": {"notes": ["Electrons, whose edge lies at a point near k = (0.67, −0.33, 0.31): 160 mₑ in the ab plane and 57 along c, with a harmonic mean of 100. Their density-of-states mass, that of one band with both spins which would hold as many carriers as all their valleys do, is 24.3 mₑ. At the edge's own wavevector, the next band of its spin lies 0.05 eV higher. Among the states within 0.1 eV of the edge, that vertical distance falls to zero. The other spin's edge lies about 2.07 eV higher.", "Two bands of one spin meet at the valence top.", "The remaining notes are on the crystal's structure and ground state.", "The magnetic order is undecided, since the lowest states are too close to rank with confidence."], "on_the_method": {"known_error": "We have no test on magnets or on bands as narrow as its electrons' and holes', whose masses depend strongly on the functional and the U, and whose real carriers often hop as small polarons."}}, "run_times": {"this_property": ["r²SCAN+U single point with band energies, 8 runs (37 atoms, 150 k-points, spin-polarised): from 16 s (bands at 1 k-point) to 1.8 min (bands at 160 k-points) on 16 vCPUs (AMD EPYC), summing to 9.6 min.", "BoltzTraP2, band interpolation and Boltzmann transport (37 atoms, 22 bands, 260 irreducible k-points): 11 s on 4 vCPUs (Intel Xeon).", "Together these used 2.6 vCPU-hours."]}}